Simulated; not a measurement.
{"formula": "Cu", "space_group": "Fm-3m", "property": "dilute substitutional solute", "of": {"solute": "Al"}, "method": {"name": "r²SCAN supercell, relaxed in a fixed cell and corrected for its strain", "program": "dft", "known_error": "In pure non-magnetic metals, plain r²SCAN missed 22 measured heats of solution by 0.13 eV on average and up to 0.5, 32 changes of volume by 0.6 Å³ and up to 3.8, with transition metals' the worst, and 18 bindings with a vacancy by 0.07 eV and up to 0.2, and all three heats at saturation were 0.3 to 0.7 eV too high."}, "notes": ["One atom of Al took the place of one of Cu in a supercell of 64 atoms that repeats every 10.1 Å, and the atoms were relaxed in the fixed cell.", "No site between the atoms was calculated. Each relaxation kept its starting symmetry, so a lower form with less would have been missed. Zero-point motion and the entropy of vibrations are left out."], "caution": "The crystal's structure or ground state is in some doubt; see the notes after the results.", "values": {"replaces": "Cu", "heat_of_solution_from_its_element_eV": -0.72, "heat_of_solution_at_saturation_eV": 0.1, "change_of_volume_Å3_per_solute_atom": 2.3, "strongest_binding_with_a_neighbouring_vacancy_eV": 0.06}, "structure": {"cell": {"a": 3.577}, "sites": [["Cu", "4a", 0, 0, 0]], "relaxed_in": "r²SCAN", "starting_structure": "a measured one from the Crystallography Open Database"}, "ground_state": {"method": "r²SCAN", "program": "dft", "energy_above_hull_meV_per_atom": 0, "magnetic_order": "none"}, "notes_on_the_results": {"notes": ["Its heat of solution is −0.72 eV, counted from fcc Al (space group Fm-3m), so dissolving it gives off heat. At saturation the heat is 0.10 eV, with a chemical potential, counted from the element at 0 K, of −0.82 eV for Al, in equilibrium with solid Cu₅Al from Alexandria. That heat depends on how stable solid Cu₅Al really is, for which only a predicted structure was used. The higher that is, the less dissolves.", "Relaxing moves the nearest atoms: 12 Cu by 0.01 Å outwards on average. By the cell's stress and the host's bulk modulus, each atom of Al would swell the crystal by 2.3 Å³, or 20% of a mean atom's volume. No moment was put on the solute.", "Its binding energy with a vacancy of Cu at 2.53 Å is 0.06 eV, so they attract. There the Al moves 0.06 Å towards the empty site. That is counted from the solute and the vacancy in cells of their own, with every cell corrected for its strain.", "The remaining notes are on the crystal's structure and ground state.", "Only estimates put some other structures of this formula higher, so one may still be lower. They rest partly on a stored DFT result in the DFT code's r²SCAN+rVV10, shifted by a fit to the scale of the DFT code's r²SCAN, and partly on structures that a learned potential relaxed, and DFT didn't."]}, "run_times": {"this_property": ["Choice of a supercell: 6 s on 16 vCPUs (AMD EPYC).", "r²SCAN single point, 3 runs (1 atom, 24×24×24 k-mesh): 4 to 5 s each on 4 vCPUs (AMD EPYC), summing to 14 s.", "r²SCAN single point, 6 runs: from 34 s (64 atoms, 3×3×3 k-mesh, spin-polarised) to 5.6 min (63 atoms, 6×6×6 k-mesh) on 16 vCPUs (AMD EPYC), summing to 10 min.", "r²SCAN relaxation in a fixed cell, 6 runs (3×3×3 k-mesh): from 18 s (64 atoms, 3 steps) to 77 s (63 atoms, 4 steps) on 16 vCPUs (AMD EPYC), summing to 4.0 min.", "Together these used 3.9 vCPU-hours.", "Its runs, timed or not, include those on the perfect crystal, but not any shared ones behind its elements' energies and its competing phases."]}}